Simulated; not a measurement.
{"formula": "LaY2N3", "space_group": "C2/m", "property": "spin–orbit splittings at the band edges", "method": {"name": "r²SCAN with spin–orbit coupling", "program": "dft", "known_error": "In our tests on 11 semiconductors with no atom heavier than tellurium, r²SCAN's split-off energies were typically 5% under the measured ones (in Carrier and Wei, arXiv:cond-mat/0403409), while its gaps are usually too narrow, and its spin splittings have had only one test against measurement (Sakano et al., arXiv:1205.3005)."}, "notes": ["The bands, and so the gap, were made self-consistent with spin–orbit coupling, with no atom moved.", "The crystal has an inversion, which with time reversal keeps every level twofold, so no band's spins are split.", "Coordinates of k are in the reciprocal axes of the conventional cell."], "values": {"r²SCAN_gap_without_the_coupling_eV": 0.61, "r²SCAN_gap_with_the_coupling_eV": 0.59, "valence_top_at": "Γ", "conduction_bottom_at": "zone-boundary point k = (0, 1, 0)", "valence_split_off_energy_eV": 0.066, "valence_spin_splitting_meV": 0, "valence_spin_splitting_coefficient_α_eV_Å": 0, "conduction_spin_splitting_meV": 0, "conduction_spin_splitting_coefficient_α_eV_Å": 0}, "structure": {"cell": {"a": 6.165, "b": 10.684, "c": 6.171, "beta": 109.42}, "sites": [["La", "4g", 0, 0.3328, 0], ["Y", "2a", 0, 0, 0], ["Y", "2d", 0, 0.5, 0.5], ["Y", "4h", 0, 0.1636, 0.5], ["N", "4i", 0.2358, 0, 0.7407], ["N", "8j", 0.2478, 0.161, 0.2603]], "relaxed_in": "r²SCAN", "starting_structure": "a calculated one from the Alexandria database"}, "ground_state": {"method": "r²SCAN", "program": "dft", "energy_above_hull_meV_per_atom": 50, "magnetic_order": "none"}, "notes_on_the_results": {"notes": ["Without the coupling, the valence edge at Γ has three levels within 16 meV. With it, the second pair of levels there lies 11 meV lower than the first, and the third 72 meV lower. That fits one threefold level which the crystal field has split, with a split-off energy of 66 meV, though the levels' orbitals weren't examined.", "Without the coupling, the conduction edge isn't a threefold level that lies clear of the other bands, so it gets no split-off energy.", "The remaining notes are on the crystal's structure and ground state.", "At its size, the gap in r²SCAN is typically 20 to 40% too narrow, by our tests, and can be under half the real one."]}, "run_times": {"this_property": ["r²SCAN+SOC single point with band energies (12 atoms, 100 k-points, with a search for the band edges over many further k-points): 17 s on 16 vCPUs (AMD EPYC)."]}}